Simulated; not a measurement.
{"formula": "SmBi", "space_group": "Fm-3m", "property": "Seebeck coefficient against doping and temperature", "of": {"carriers": "electrons"}, "method": {"name": "Boltzmann equation at a constant relaxation time, on r²SCAN's bands with spin–orbit coupling and without rVV10", "program": "VASP 6.6.1 and BoltzTraP2 26.3.1", "known_error": "In our tests on six undoped semimetals at 300 K, it had the wrong sign in four, and missed the measured coefficients by 9 to 177 μV/K. In later tests with our DFT code on ScAs and WSi₂, whose bands overlap by over 1 eV, it had the right signs, and missed their small coefficients by up to 7 μV/K. Our only test on a doped crystal whose bands overlap by over 0.1 eV in r²SCAN was Cu₃SbSe₄, which is really a semiconductor, and there it missed measured coefficients by up to 340 μV/K."}, "notes": ["The bands are VASP's, with its own PAW files, since our DFT code can't give spin–orbit coupling with the PAW files that we made to hold 4f in the core. So their gap without the coupling can differ from the ground state's.", "Each mass is that of one parabolic band with as many electrons and the same conductivity or Seebeck coefficient. Those are of the electrons alone, and count the undoped crystal's own among them.", "While one sign of carrier conducts, the coefficient depends on how the relaxation time changes with energy, and not on its length. The second set of values has scattering in proportion to the density of states, which in doped crystals missed measurements by more, nearly always falling short, and sometimes had the wrong sign. Among undoped semimetals it had the measured sign in CoSi, NbP, NbAs, TaAs and ScAs, but on r²SCAN's bands not in Fe₂VAl.", "Doping only moves the Fermi level in the static crystal's bands, which is crude at 10²¹ per cm³. Phonon drag and polarons are left out, and whether the crystal can be so doped or so heated isn't calculated.", "The remaining notes are on the crystal's structure and ground state.", "Sm is calculated as trivalent, with its 4f electrons held in the core, so their moment and levels are left out. Its PAW file is pslibrary's, regenerated with an added f projector that was set by agreement with VASP.", "The ground state's values with spin–orbit coupling are our DFT code's without it, plus the changes that VASP finds in r²SCAN, since our DFT code can't add it with our PAW files that hold 4f electrons in the core."], "caution": "Some of these results are doubtful; see the notes after them.", "structure": {"cell": {"a": 6.387}, "sites": [["Sm", "4a", 0, 0, 0], ["Bi", "4b", 0.5, 0.5, 0.5]], "relaxed_in": "r²SCAN+rVV10", "starting_structure": "a measured one from the Crystallography Open Database"}, "values": {"net_doping_per_cm3": [1e+18, 1e+19, 1e+20, 1e+21], "seebeck_coefficient_microvolt_per_K": {"300 K": [-9, -9, -9, -10], "600 K": [-17, -17, -17, -20], "900 K": [-22, -22, -23, -29]}, "seebeck_coefficient_with_scattering_by_density_of_states_microvolt_per_K": {"300 K": [-2, -2, -2, -2], "600 K": [-2, -2, -3, -4], "900 K": [-1, -1, -2, -5]}, "conductivity_over_relaxation_time_1e18_per_ohm_m_s": {"300 K": [120, 120, 120, 150], "600 K": [120, 120, 120, 150], "900 K": [120, 120, 120, 150]}, "undoped_seebeck_coefficient_microvolt_per_K": {"300 K": -9, "600 K": -17, "900 K": -22}, "undoped_seebeck_coefficient_with_scattering_by_density_of_states_microvolt_per_K": {"300 K": -2, "600 K": -2, "900 K": -1}, "undoped_conductivity_over_relaxation_time_1e18_per_ohm_m_s": {"300 K": 120, "600 K": 120, "900 K": 120}, "undoped_carriers_of_each_sign_per_cm3": {"300 K": 5.6e+20, "600 K": 5.7e+20, "900 K": 6.1e+20}, "fermi_level_above_the_conduction_band_bottom_eV": {"300 K": [0.29, 0.29, 0.31, 0.48], "600 K": [0.29, 0.29, 0.31, 0.47], "900 K": [0.28, 0.28, 0.3, 0.47]}, "conductivity_mass_in_electron_masses": {"300 K": [0.27, 0.27, 0.27, 0.33], "600 K": [0.27, 0.28, 0.28, 0.33], "900 K": [0.29, 0.29, 0.29, 0.34]}, "seebeck_mass_in_electron_masses": {"300 K": [0.72, 0.72, 0.73, 0.79], "600 K": [0.74, 0.74, 0.75, 0.8], "900 K": [0.76, 0.76, 0.77, 0.82]}, "highest_power_factor_over_relaxation_time_1e10_W_per_m_K2_s": {"300 K": 1.6, "600 K": 6.2, "900 K": 13}, "doping_at_that_power_factor_per_cm3": {"300 K": 1e+21, "600 K": 1e+21, "900 K": 1e+21}, "seebeck_coefficient_at_that_power_factor_microvolt_per_K": {"300 K": -10, "600 K": -20, "900 K": -29}, "overlap_of_these_bands_eV": 1.16}, "ground_state": {"method": "r²SCAN+rVV10", "program": "our DFT code", "energy_above_hull_meV_per_atom": 0, "magnetic_order_without_4f_moments": "none"}, "notes_on_the_results": {"notes": ["The undoped crystal's own electrons and holes change the coefficient by 10 μV/K or more up to 10²¹ per cm³ at 300 K, up to 10²¹ at 600 K and up to 10²¹ at 900 K, and the second set's often at heavier doping and lower temperature too. Those values hang on the overlap, and on giving electrons and holes the same relaxation time. r²SCAN can close a real gap. In our DFT code and without spin–orbit coupling, HSE06 gives these bands no gap.", "The bands have an overlap of 1.16 eV, against an overlap of 1.04 eV without spin–orbit coupling. A narrow gap or an overlap can change much with the method, and these results with it. The 4f electrons of Sm are held in the core. That leaves out their moments, which would scatter the carriers, and their levels, which may lie in the gap and trap them.", "Within 0.3 eV of their bottom, the conduction bands have minima at a point near k = (0.72, 0, 0) (6 valleys). Here k is in the reciprocal axes of the conventional cell. Valleys with a barrier of under 15 meV between them count as one.", "BoltzTraP2 interpolated the bands from 597 k-points that symmetry leaves distinct, and misses further points in and around the overlap by about 1 meV.", "If the real crystal has a gap, even HSE06 may leave it too narrow or closed, since the structure was relaxed without one, which can move the bonds that set it.", "The undoped values hang on the overlap, and the coefficient above all on the assumption that electrons and holes have the same relaxation time.", "The highest power factor is sought among the dopings of 10¹⁷ to 10²¹ per cm³ that give the coefficient the carriers' own sign, and leave the Fermi level within 0.5 eV of the overlap. At 300, 600 and 900 K it is still rising at one of those limits. At 300, 600 and 900 K its coefficient is under 100 μV/K in size, so the carriers' own conduction of heat would leave a poor thermoelectric."]}, "run_times": {"this_property": ["VASP, r²SCAN single point, 2 runs (2 atoms): 14 s (4×4×4 k-mesh, light settings) and 59 s (12×12×12 k-mesh) on 4 vCPUs (AMD EPYC).", "VASP, r²SCAN single point with band energies (2 atoms, 9×9×9 k-mesh, bands at 72 k-points): 60 s on 4 vCPUs (AMD EPYC).", "VASP, r²SCAN+SOC single point with band energies, 4 runs (2 atoms, 9×9×9 k-mesh): from 5.3 min (bands at 29 k-points) to 23 min (bands at 240 k-points) on 4 vCPUs (AMD EPYC), summing to 59 min.", "BoltzTraP2, band interpolation and Boltzmann transport (2 atoms, 8 bands, 597 irreducible k-points): 33 s on 4 vCPUs (AMD EPYC).", "BoltzTraP2, band interpolation and search for valleys (2 atoms, 8 bands, 597 irreducible k-points): 27 s on 4 vCPUs (AMD EPYC).", "Together these used 4.2 vCPU-hours."]}}